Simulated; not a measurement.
{"material": "amorphous SiO₂/largely crystalline HfO₂ with an oxide layer of 50% Lu and 50% Ti", "family": "dipole layers between amorphous silica and largely crystalline hafnia", "design": {"dopant": "Lu", "codopant": "Ti", "share": 50}, "added_cations_1e14_per_cm2": {"Lu": 3.63, "Ti": 3.63}, "method": "Learned potentials made this structure. NEP89 quenched the two films, and PET-MAD relaxed them, and then, with every mass set to 25 u, melted the middle of the stack at 5000 K, held it at 3200 K for 4.5 ps, cooled it to 1400 K in 9 ps and then to 100 K, and relaxed it. r²SCAN at 500 eV (PAW, Γ point, dipole correction) then relaxed it for up to 12 steps, towards 0.12 eV/Å. Atoms tagged 0 stayed where the potentials put them, and those tagged 2 moved as one body. The undoped stacks' and crystalline oxides' values were calculated beforehand in the DFT code, with the same PAW files. A threshold shift is the vacuum step of a blank, which is the same stack with a layer of HfO₂, less this stack's.", "check_against_measurements": "This method missed its check: for six elements, differences between mean shifts were 0.32 V off, where 0.25 was allowed and predicting no change gives 0.44. That supports a large change's direction, and not its size. The other quantities are unchecked. No measured shift was compared for Lu. Measured with Ti alone, in other stacks: about +0.25 V for 1 nm of its oxide (Maeng et al., Applied Physics Letters 96, 082905, 2010).", "limits": "There is no silicon channel, gate metal or fixed charge, and the layer was put at the interface by hand. The potentials have no explicit long-range electrostatics. PET-MAD's energies favour large dipoles more than r²SCAN's do, so it probably exaggerates differences between layers. The slab's free faces can set its gap. The melt's height is fixed by an assumed volume for each oxide, which the added thickness mostly repeats.", "note": "This is one small glass. Its step scatters from glass to glass by 0.6 to 1.2 V, depending on the layer, so only the mean of many is a prediction. A state's shares are as the DFT code divides it among the atoms, and another division would give other shares.", "zero_of_the_shifts": "The blank only adds HfO₂ to HfO₂, which should shift nothing, yet its vacuum step lies 0.26 ± 0.05 V from that of the stack with no layer, for an unknown cause. So the zero of these shifts is unsure by about that much, and those from the blank were mostly more negative than the measured ones. This layer's mean shift is negative from the blank and positive from the stack with no layer, so the calculation doesn't show which way it moves a threshold.", "threshold_shift_of_all_cells_V": {"mean": -0.128, "standard_error": 0.069, "cells": 127, "mean_from_the_stack_with_no_layer": 0.135}, "r2SCAN": {"vacuum_step_hafnia_less_silica_eV": -1.91, "slab_gap_eV": 3.006, "highest_filled_state_shares": {"O": 0.91, "Si": 0.01, "Hf": 0.01, "Lu": 0.02, "Ti": 0.05}, "lowest_empty_state_shares": {"O": 0.21, "Si": 0.0, "Hf": 0.05, "Lu": 0.0, "Ti": 0.74}, "threshold_shift_V": 0.495, "largest_force_left_eV_per_angstrom": 1.885, "dopants": {"Lu": {"effective_coordination_number": 4.94, "oxygen_bond_angstrom": 2.177, "share_of_its_oxygens_on_Si": 0.62, "share_of_its_oxygens_on_Hf": 0.43}, "Ti": {"effective_coordination_number": 4.56, "oxygen_bond_angstrom": 1.885, "share_of_its_oxygens_on_Si": 0.45, "share_of_its_oxygens_on_Hf": 0.55}}, "Si_O_Si_bridges": 39, "oxygens_on_one_Si": 18, "O_O_bonds": 0}, "structure_from_the_learned_potentials": {"cell_angstrom": [10.5, 10.5, 29.0], "elements": "O O O O O Si Si O Si Si Si O Si Si O O O Si O Si Si O O Si Si Si O O O O O Si O O O O O O O O Si O O O Si O O O O O O O O Si O O O Si Si O Si Si Si O Si O Si O O O O O Hf O O O Hf O Hf O O O O O O O Hf O O O Hf Hf O O O O Hf O O O O O O Hf Hf O Hf O Hf O O Hf O O Hf Hf O O Hf O Hf O Hf O Hf O Hf O O Hf O Hf O O Hf O O O O O O O Hf Hf O O Lu O O Ti Ti O O O Lu O Lu O O O Lu Ti O O O Ti", "tags": "1010110000001111001011010011000100110011101000010101110010110100101101102112222212121122122122212121111111122221112221122112111222121212212112111111111111111111111111", "positions_angstrom": [[7.351, 8.205, 11.91], [6.463, 9.793, 5.273], [8.76, 6.177, 12.142], [7.145, 3.904, 5.654], [1.53, 2.996, 15.067], [9.179, 0.773, 8.99], [5.062, 9.721, 6.111], [4.737, 3.018, 6.197], [2.286, 0.317, 6.191], [1.471, 7.931, 7.46], [6.609, 5.971, 8.546], [3.157, 4.156, 7.927], [5.436, 2.932, 14.82], [9.79, 4.98, 11.978], [1.313, 8.162, 9.1], [4.963, 1.383, 14.798], [5.326, 6.929, 8.172], [5.747, 4.28, 6.389], [0.877, 5.464, 12.227], [3.699, 2.698, 7.387], [2.055, 8.742, 10.42], [5.026, 3.495, 11.003], [3.79, 0.089, 5.555], [2.275, 5.967, 11.504], [8.681, 3.822, 6.222], [6.807, 9.943, 8.54], [9.282, 10.029, 9.988], [7.552, 10.354, 14.378], [4.597, 8.189, 6.002], [6.177, 4.528, 7.94], [0.676, 4.201, 8.566], [4.198, 2.341, 10.179], [8.748, 3.639, 7.842], [8.982, 10.395, 5.334], [8.507, 1.452, 12.351], [6.922, 6.109, 10.118], [1.889, 9.407, 6.902], [8.011, 6.479, 7.826], [9.774, 2.112, 9.701], [7.559, 0.895, 8.722], [2.162, 4.166, 9.184], [4.516, 2.015, 8.606], [4.25, 3.985, 14.424], [9.978, 0.842, 7.55], [9.97, 1.032, 5.934], [5.452, 10.163, 7.65], [8.366, 7.775, 5.511], [2.629, 2.917, 10.143], [2.732, 6.909, 7.208], [2.388, 7.567, 11.544], [0.962, 0.732, 5.327], [8.311, 8.46, 15.769], [1.212, 9.774, 11.355], [1.104, 10.407, 12.876], [9.45, 2.54, 5.575], [2.49, 1.681, 7.064], [4.834, 9.218, 12.233], [7.912, 9.303, 5.852], [4.773, 9.868, 10.792], [6.187, 9.551, 9.986], [9.066, 6.73, 6.566], [7.288, 6.667, 11.627], [4.341, 6.862, 6.862], [4.889, 5.607, 5.957], [7.973, 7.241, 16.74], [9.337, 5.275, 5.884], [9.764, 3.604, 9.119], [4.503, 0.974, 10.963], [0.046, 7.358, 6.896], [2.366, 5.545, 9.976], [9.518, 4.48, 10.465], [7.828, 9.237, 7.486], [9.514, 9.316, 22.187], [5.268, 4.022, 18.858], [6.371, 0.34, 17.134], [0.127, 0.567, 21.907], [6.846, 7.566, 23.278], [5.695, 2.316, 23.717], [4.255, 2.315, 22.197], [2.886, 9.308, 23.66], [4.042, 0.416, 18.101], [0.442, 5.817, 23.723], [9.045, 7.462, 18.029], [5.695, 5.82, 23.717], [3.487, 3.154, 17.55], [6.43, 3.365, 13.612], [6.847, 4.067, 23.283], [2.885, 5.811, 23.671], [9.303, 9.263, 20.063], [0.128, 4.065, 21.91], [9.512, 2.317, 22.19], [7.764, 7.55, 19.632], [2.849, 0.565, 21.712], [5.375, 4.065, 21.901], [2.886, 2.307, 23.676], [1.182, 7.22, 18.5], [9.513, 5.817, 22.186], [6.725, 1.946, 19.357], [0.443, 2.314, 23.727], [1.754, 5.28, 16.413], [9.338, 5.771, 20.12], [3.388, 5.264, 12.429], [2.646, 7.012, 14.674], [2.804, 7.692, 19.615], [5.242, 9.166, 17.995], [6.551, 6.096, 20.075], [9.317, 10.13, 15.48], [5.376, 7.563, 21.892], [4.258, 5.813, 22.196], [2.852, 7.553, 21.711], [8.134, 2.32, 23.655], [1.969, 7.265, 16.532], [9.242, 1.726, 15.192], [6.824, 9.419, 19.407], [1.595, 7.562, 23.296], [1.593, 4.062, 23.303], [8.103, 4.066, 21.698], [1.432, 4.304, 18.995], [1.559, 3.23, 16.957], [8.102, 0.571, 21.698], [6.843, 0.567, 23.28], [8.104, 5.82, 16.045], [0.022, 8.957, 18.392], [8.134, 9.317, 23.648], [3.31, 4.045, 19.506], [0.825, 1.492, 12.751], [8.166, 0.528, 19.437], [2.85, 4.054, 21.719], [0.444, 9.314, 23.724], [4.26, 9.313, 22.189], [9.386, 2.273, 20.054], [1.595, 0.563, 23.298], [1.612, 1.564, 18.565], [0.131, 7.567, 21.902], [5.235, 2.117, 17.958], [5.695, 9.316, 23.71], [8.135, 5.82, 23.65], [4.213, 9.121, 19.935], [8.105, 7.564, 21.695], [0.586, 8.851, 16.413], [4.995, 9.104, 15.658], [5.373, 0.567, 21.895], [6.9, 4.21, 19.888], [9.968, 4.047, 19.253], [2.296, 9.973, 13.818], [3.916, 2.17, 20.078], [3.79, 8.627, 13.881], [8.067, 4.203, 18.357], [6.124, 5.898, 12.507], [9.703, 2.116, 13.389], [2.724, 0.616, 19.477], [10.11, 3.455, 17.322], [1.633, 9.521, 19.533], [6.19, 3.059, 16.285], [8.322, 3.777, 16.233], [10.144, 9.87, 13.559], [2.252, 4.795, 14.321], [3.732, 5.919, 20.063], [3.485, 9.325, 9.938], [9.628, 3.957, 13.215], [8.53, 9.877, 11.936], [6.07, 0.019, 15.335], [6.609, 7.559, 17.642], [9.257, 0.012, 17.711], [3.578, 7.858, 17.671], [5.189, 4.396, 12.59]]}, "structure_after_r2SCAN": {"cell_angstrom": [10.5, 10.5, 29.0], "elements": "O O O O O Si Si O Si Si Si O Si Si O O O Si O Si Si O O Si Si Si O O O O O Si O O O O O O O O Si O O O Si O O O O O O O O Si O O O Si Si O Si Si Si O Si O Si O O O O O Hf O O O Hf O Hf O O O O O O O Hf O O O Hf Hf O O O O Hf O O O O O O Hf Hf O Hf O Hf O O Hf O O Hf Hf O O Hf O Hf O Hf O Hf O Hf O O Hf O Hf O O Hf O O O O O O O Hf Hf O O Lu O O Ti Ti O O O Lu O Lu O O O Lu Ti O O O Ti", "tags": "1010110000001111001011010011000100110011101000010101110010110100101101102112222212121122122122212121111111122221112221122112111222121212212112111111111111111111111111", "positions_angstrom": [[7.41, 8.033, 11.974], [6.463, 9.793, 5.273], [8.308, 5.653, 12.39], [7.145, 3.904, 5.654], [1.041, 2.568, 14.646], [9.146, 0.81, 8.976], [5.062, 9.721, 6.111], [4.737, 3.018, 6.197], [2.286, 0.317, 6.191], [1.471, 7.931, 7.46], [6.609, 5.971, 8.546], [3.157, 4.156, 7.927], [4.847, 2.438, 14.434], [9.691, 4.989, 11.855], [1.336, 8.072, 9.066], [4.666, 0.859, 14.329], [5.326, 6.929, 8.172], [5.747, 4.28, 6.389], [0.565, 5.921, 11.86], [3.699, 2.698, 7.387], [2.109, 8.7, 10.312], [4.938, 3.521, 10.928], [3.79, 0.089, 5.555], [2.102, 6.028, 11.366], [8.681, 3.822, 6.222], [6.807, 9.943, 8.54], [9.152, 10.079, 9.993], [7.279, 10.524, 14.072], [4.597, 8.189, 6.002], [6.177, 4.528, 7.94], [0.676, 4.201, 8.566], [4.126, 2.316, 10.156], [8.748, 3.639, 7.842], [8.982, 10.395, 5.334], [8.646, 1.622, 12.491], [6.845, 6.09, 10.132], [1.889, 9.407, 6.902], [8.011, 6.479, 7.826], [9.766, 2.134, 9.692], [7.525, 0.931, 8.668], [2.153, 4.167, 9.158], [4.516, 2.015, 8.606], [3.666, 3.4, 13.874], [9.978, 0.842, 7.55], [9.97, 1.032, 5.934], [5.452, 10.163, 7.65], [8.366, 7.775, 5.511], [2.563, 2.891, 10.112], [2.732, 6.909, 7.208], [2.58, 7.568, 11.454], [0.962, 0.732, 5.327], [7.026, 8.58, 15.484], [1.086, 9.56, 11.158], [0.813, 10.009, 12.695], [9.45, 2.54, 5.575], [2.49, 1.681, 7.064], [4.763, 9.188, 12.256], [7.912, 9.303, 5.852], [4.737, 9.885, 10.83], [6.214, 9.639, 10.059], [9.066, 6.73, 6.566], [7.084, 6.526, 11.706], [4.341, 6.862, 6.862], [4.889, 5.607, 5.957], [6.887, 7.151, 16.258], [9.337, 5.275, 5.884], [9.75, 3.618, 9.093], [4.475, 0.99, 10.998], [0.046, 7.358, 6.896], [2.364, 5.573, 9.878], [9.383, 4.554, 10.347], [7.828, 9.237, 7.486], [8.45, 8.932, 21.678], [4.185, 3.655, 18.375], [5.581, 0.014, 16.839], [-0.938, 0.182, 21.399], [5.781, 7.182, 22.77], [4.63, 1.932, 23.209], [3.19, 1.93, 21.689], [1.822, 8.924, 23.151], [3.07, 0.022, 17.583], [-0.622, 5.433, 23.215], [8.029, 7.161, 17.476], [4.63, 5.436, 23.209], [2.394, 2.728, 17.095], [6.025, 3.208, 13.634], [5.782, 3.683, 22.775], [1.82, 5.427, 23.163], [8.266, 8.869, 19.576], [-0.937, 3.681, 21.402], [8.447, 1.933, 21.681], [6.751, 7.095, 19.141], [1.785, 0.181, 21.204], [4.31, 3.68, 21.393], [1.821, 1.923, 23.168], [0.223, 6.798, 18.054], [8.448, 5.433, 21.678], [5.654, 1.604, 18.961], [-0.622, 1.93, 23.218], [0.877, 4.873, 15.977], [8.313, 5.466, 19.598], [3.051, 5.158, 12.334], [2.129, 6.634, 14.416], [1.83, 7.308, 19.128], [4.299, 8.836, 17.531], [5.511, 5.681, 19.653], [8.896, 9.856, 15.14], [4.312, 7.179, 21.383], [3.193, 5.428, 21.688], [1.788, 7.168, 21.203], [7.069, 1.936, 23.147], [1.083, 6.821, 16.079], [9.692, 1.208, 15.211], [5.815, 9.005, 18.985], [0.53, 7.178, 22.788], [0.528, 3.677, 22.794], [7.038, 3.682, 21.19], [0.332, 3.689, 18.491], [0.419, 2.569, 16.467], [7.038, 0.186, 21.19], [5.779, 0.183, 22.772], [7.021, 5.856, 15.34], [-0.956, 8.538, 18.002], [7.069, 8.933, 23.139], [2.223, 3.64, 18.983], [0.874, 1.121, 12.541], [7.09, 0.139, 18.879], [1.785, 3.67, 21.21], [-0.621, 8.93, 23.216], [3.195, 8.929, 21.681], [8.302, 1.962, 19.486], [0.53, 0.178, 22.79], [0.585, 0.97, 17.946], [-0.934, 7.183, 21.394], [4.2, 1.759, 17.504], [4.63, 8.932, 23.202], [7.07, 5.436, 23.142], [3.149, 8.837, 19.488], [7.04, 7.18, 21.187], [-0.351, 8.397, 15.982], [4.452, 8.699, 15.344], [4.308, 0.182, 21.387], [5.811, 3.789, 19.408], [8.862, 3.747, 18.664], [1.861, 9.363, 13.724], [2.826, 1.764, 19.567], [3.447, 8.135, 13.56], [6.944, 3.992, 17.831], [5.726, 5.926, 12.468], [10.059, 1.978, 13.439], [1.749, 0.151, 18.976], [9.068, 3.5, 16.659], [0.627, 9.09, 19.145], [5.258, 2.707, 15.985], [7.176, 3.873, 15.716], [9.778, 9.579, 13.204], [1.664, 4.436, 14.009], [2.663, 5.51, 19.559], [3.507, 9.374, 9.878], [10.187, 3.873, 12.949], [8.04, 10.046, 11.802], [5.757, -0.51, 15.028], [5.582, 7.143, 17.272], [8.408, -0.356, 17.304], [2.638, 7.518, 17.222], [4.834, 4.357, 12.512]]}, "run_times": ["melt and quench of 2 cells with the learned potential PET-MAD, 64 runs (166 atoms): 2,174 to 5,168 s each on 4 vCPUs (AMD EPYC, Intel Xeon).", "r²SCAN relaxation, 128 runs (166 atoms): 127 to 1,199 s each on 16 vCPUs (AMD EPYC, Intel Xeon).", "HSE06 single point, 3 runs (166 atoms): 508 to 997 s each on 16 vCPUs (AMD EPYC, Intel Xeon)."]}